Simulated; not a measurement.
{"property": "core-level binding energies and their shifts (XPS)", "surface": "Ru(0001), with a quarter layer of O in hcp hollows (2×2)", "species": "CF2 (difluorocarbene), after a reaction on the surface. It is split into CF (bonded to the surface's Ru) and F (bonded to the surface's Ru). Within the adsorbate 1 C–F bond opened.", "structure_from": "r²SCAN+rVV10 in our DFT code relaxed it, after a search with a learned potential. That search was for the whole adsorbate and met this product on the way, so other products may lie lower, and the barrier to it wasn't calculated. In that functional it lies at -3.49 eV from the clean slab and the free adsorbate.", "series": ["Core levels of the products of the adsorption of CFx on Ru(0001), with a quarter layer of O in hcp hollows (2×2), changing the number of F", "Core levels of the products of the adsorption of CF2 on metals with adsorbed O, changing the metal, with its usual cover of O", "Core levels of the products of the adsorption of CF2 on the metals, nitrides and oxides that meet in selective deposition, changing the surface", "Core levels of the products of the adsorption of CF2 on Ru(0001), changing how the surface is ended"], "slab": "The slab was cut from the bulk crystal, with 4 atomic layers. The lowest 2 are held at the bulk's places. Here its cell has 64 Ru, 4 O, C and 2 F in all, on 1.01 nm², which makes 0.99 of the added species per nm².", "definition": "A binding energy is the energy that takes one electron out of that atom's core shell, with the other electrons relaxed and the nuclei held, as in the main line of an X-ray photoelectron spectrum (XPS). It counts from the Fermi level. For a shift from a gas, the clean face's work function is added. A shift is this line less the other, so that a positive one is a higher binding energy. Its initial-state part is the change in the depth of the shell's Kohn–Sham level without a hole, and its final-state part is the rest, which is negative where the hole is better screened. Satellites, multiplets and vibrations are left out.", "method": "Plane-wave PAW DFT in VASP 6.6.1, in r²SCAN, RPBE and PBEsol, all on that one structure, with a cutoff of 450 eV, real-space projectors, Gaussian smearing of 0.15 eV, a shifted 3×3 mesh, and the Coulomb kernel cut off across the vacuum. The PAW files are Ru, O, C and F. Each energy is the difference of two self-consistent total energies, with and without the hole (ΔSCF). The hole is spherical and has no spin, and the rest of the core is frozen. The runs have no spin. The electron goes to the Fermi level. Our own classical correction, for a charge and its mirror image with the calculated dipole, takes out the repulsion of the hole's periodic images. Charges are Bader's, from critic2, and count the hole's own. They're only a rough guide to a shift, since a hole makes its atom's basin swell, and the border between two atoms of one element moves easily. So a species' gain of Bader electrons overstates what the hole draws from the slab, most of all where its atom is bonded to the surface. A bond here is a distance within about 0.4 Å of the sum of two covalent radii.", "scale": "The calculation gives only differences, so each functional is made to match one measured line of each element, which no shift depends on: F 1s at 694.31 eV in HF gas (as given by Beach, 1985); C 1s at 290.84 eV in CH4 gas (as given by Wang and Chong, 2025); Ru 3d5/2 at 280 eV from the Fermi level in ruthenium (as given by the X-Ray Data Booklet).", "known_errors": "Our lab check was on faces of metals, clean and with atoms or small molecules. r²SCAN missed 19 measured shifts of the substrate's own top atoms by 0.07 eV on average, or 20% of their mean size (RPBE by 0.06 eV and PBEsol by 0.06 eV), and by 0.1 at most, and had the right sign in 15 of the 15 of 0.2 eV or more. It missed 34 binding energies by 0.20 eV on average, or 0.05% (RPBE by 0.26 eV and PBEsol by 0.27 eV), and by 0.7 at most. In a change of those from one species or surface to another it missed by 0.29 eV, or 23% of the changes' mean size. That met our own marks. It had no case like this one, with such a species on this sort of substrate, so these values' errors may be larger. On the molecules by which we chose the PAW files, r²SCAN's shifts differed on average from those of all-electron PySCF, whose whole core relaxes, by 0.03 eV for F (3%; 8 molecules; 0.01 eV in the final-state part alone), 0.05 eV for C (1%; 10 molecules; 0.03 eV in the final-state part alone) and 0.34 eV for Ru (5%; 3 molecules; 0.07 eV in the final-state part alone). In tests on Al, Cu or Ru, a line moved by 0.02 eV on average and 0.07 at most with the holes twice as far apart, at the same coverage (6 holes, in PBEsol); by 0.01 eV on average and 0.02 at most with a finer k-mesh (6 holes, in PBEsol); by 0.04 eV on average and 0.14 at most with a cutoff of 600 eV and exact projectors (6 holes, in r²SCAN). At the top of a tall species the holes' distance moved one by 0.11 eV. No thicker slab of a metal was tested. No shift of a surface species from a free molecule was checked against measurements, and such a one also has the error of the face's vacuum level. The lines are for this coverage, and include the field of the species in the other cells. In three PBEsol tests outside metals, a quarter of the coverage moved a line by 0.14 to 0.37 eV, or 14 to 27% of the species' change to the vacuum level. A line also depends on its structure: bonds 0.02 Å shorter moved one molecule's Hf 4f by 0.22 eV.", "substrate": {"about": "Its own lines are of a hole in a supercell of 96 atoms of the bulk crystal, at the slab's calculated lattice. The scales' crystals have lattices of their own, so even a pure metal's line can differ a little from the one that sets its scale.", "binding_energy_eV": {"Ru 3d5/2": {"r²SCAN": 279.99, "RPBE": 280.0, "PBEsol": 279.99}}, "clean_face's_work_function_eV": {"r²SCAN": 5.21, "RPBE": 5.02, "PBEsol": 5.3}, "work_function_with_the_species_in_r²SCAN_eV": 5.62}, "lines": [{"line": "F 1s", "atom": "F1", "which_is": "F, bonded to 2 Ru of the surface", "atoms_like_it_with_itself": 1, "bond_lengths_ang": {"surface Ru": [2.08, 2.22]}, "height_over_the_clean_face's_outermost_heavy_atom_ang": 0.5, "binding_energy_eV": {"r²SCAN": 682.81, "RPBE": 682.85, "PBEsol": 682.98}, "shifts": [{"from": "free CF2's F bonded to C", "eV": {"r²SCAN": -7.47, "RPBE": -7.47, "PBEsol": -7.25}, "initial-state_part_in_r²SCAN_eV": -2.64, "final-state_part_in_r²SCAN_eV": -4.83}], "in_r²SCAN": {"bader_charge_without_and_with_the_hole_e": [-0.62, -0.03], "species'_gain_of_bader_electrons_with_the_hole": 0.46, "correction_for_the_hole's_images_already_included_eV": -0.01}}, {"line": "C 1s", "atom": "C2", "which_is": "C in CF, bonded to F, and to 3 Ru of the surface", "atoms_like_it_with_itself": 1, "bond_lengths_ang": {"F": [1.31], "surface Ru": [1.98, 2.01, 2.02]}, "height_over_the_clean_face's_outermost_heavy_atom_ang": 0.2, "binding_energy_eV": {"r²SCAN": 284.97, "RPBE": 285.01, "PBEsol": 285.22}, "shifts": [{"from": "free CF2's C bonded to 2 F", "eV": {"r²SCAN": -8.02, "RPBE": -7.84, "PBEsol": -7.59}, "initial-state_part_in_r²SCAN_eV": -1.81, "final-state_part_in_r²SCAN_eV": -6.21}], "in_r²SCAN": {"bader_charge_without_and_with_the_hole_e": [0.28, -0.24], "species'_gain_of_bader_electrons_with_the_hole": 1.24, "correction_for_the_hole's_images_already_included_eV": 0.0}}, {"line": "F 1s", "atom": "F3", "which_is": "F in CF, bonded to C", "atoms_like_it_with_itself": 1, "bond_lengths_ang": {"C": [1.31]}, "height_over_the_clean_face's_outermost_heavy_atom_ang": 1.5, "binding_energy_eV": {"r²SCAN": 685.74, "RPBE": 685.81, "PBEsol": 685.84}, "shifts": [{"from": "free CF2's F bonded to C", "eV": {"r²SCAN": -4.54, "RPBE": -4.52, "PBEsol": -4.39}, "initial-state_part_in_r²SCAN_eV": -0.66, "final-state_part_in_r²SCAN_eV": -3.88}], "in_r²SCAN": {"bader_charge_without_and_with_the_hole_e": [-0.63, 0.02], "species'_gain_of_bader_electrons_with_the_hole": 0.8, "correction_for_the_hole's_images_already_included_eV": -0.04}}, {"line": "Ru 3d5/2", "atom": "Ru4", "which_is": "surface Ru bonded to O and 9 Ru, and to C and F of the species", "atoms_like_it_with_itself": 1, "bond_lengths_ang": {"O": [2.05], "Ru": "2.62 to 2.86", "species C": [2.01], "species F": [2.22]}, "height_over_the_clean_face's_outermost_heavy_atom_ang": -1.0, "binding_energy_eV": {"r²SCAN": 280.32, "RPBE": 280.29, "PBEsol": 280.29}, "shifts": [{"from": "the substrate's own line", "eV": {"r²SCAN": 0.32, "RPBE": 0.3, "PBEsol": 0.3}, "initial-state_part_in_r²SCAN_eV": 0.38, "final-state_part_in_r²SCAN_eV": -0.06}], "in_r²SCAN": {"bader_charge_without_and_with_the_hole_e": [0.5, 0.15], "correction_for_the_hole's_images_already_included_eV": 0.0}}, {"line": "Ru 3d5/2", "atom": "Ru5", "which_is": "surface Ru bonded to O and 9 Ru, and to C of the species", "atoms_like_it_with_itself": 1, "bond_lengths_ang": {"O": [2.03], "Ru": "2.59 to 2.83", "species C": [2.02]}, "height_over_the_clean_face's_outermost_heavy_atom_ang": -1.1, "binding_energy_eV": {"r²SCAN": 280.12, "RPBE": 280.11, "PBEsol": 280.1}, "shifts": [{"from": "the substrate's own line", "eV": {"r²SCAN": 0.12, "RPBE": 0.11, "PBEsol": 0.11}, "initial-state_part_in_r²SCAN_eV": 0.14, "final-state_part_in_r²SCAN_eV": -0.02}], "in_r²SCAN": {"bader_charge_without_and_with_the_hole_e": [0.33, -0.01], "correction_for_the_hole's_images_already_included_eV": 0.0}}, {"line": "Ru 3d5/2", "atom": "Ru6", "which_is": "surface Ru bonded to 9 Ru, and to C of the species", "atoms_like_it_with_itself": 1, "bond_lengths_ang": {"Ru": "2.60 to 2.75", "species C": [1.98]}, "height_over_the_clean_face's_outermost_heavy_atom_ang": -1.1, "binding_energy_eV": {"r²SCAN": 279.62, "RPBE": 279.64, "PBEsol": 279.64}, "shifts": [{"from": "the substrate's own line", "eV": {"r²SCAN": -0.38, "RPBE": -0.36, "PBEsol": -0.36}, "initial-state_part_in_r²SCAN_eV": -0.33, "final-state_part_in_r²SCAN_eV": -0.05}], "in_r²SCAN": {"bader_charge_without_and_with_the_hole_e": [0.14, -0.19], "correction_for_the_hole's_images_already_included_eV": 0.0}}, {"line": "Ru 3d5/2", "atom": "Ru7", "which_is": "surface Ru bonded to 9 Ru, and to F of the species", "atoms_like_it_with_itself": 1, "bond_lengths_ang": {"Ru": "2.55 to 2.74", "species F": [2.08]}, "height_over_the_clean_face's_outermost_heavy_atom_ang": -1.2, "binding_energy_eV": {"r²SCAN": 279.76, "RPBE": 279.78, "PBEsol": 279.8}, "shifts": [{"from": "the substrate's own line", "eV": {"r²SCAN": -0.23, "RPBE": -0.22, "PBEsol": -0.19}, "initial-state_part_in_r²SCAN_eV": -0.16, "final-state_part_in_r²SCAN_eV": -0.07}], "in_r²SCAN": {"bader_charge_without_and_with_the_hole_e": [0.2, -0.1], "correction_for_the_hole's_images_already_included_eV": 0.0}}], "agreement_of_the_functionals": {"shifts_whose_sign_they_agree_on": 7, "shifts_whose_sign_they_disagree_on": 0, "their_mean_span": "0.13 eV, or 4% of the shifts' mean size"}, "clean_face's_top_atoms'_binding_energies_in_r²SCAN_eV": ["Ru bonded to O and 9 Ru, 1.1 Å deep: 280.10", "Ru bonded to 9 Ru, 1.2 Å deep: 279.49", "Ru bonded to 12 Ru, 3.2 Å deep: 280.20"], "structure": {"about": "In Å, with z along the outward normal. The atoms with lines are numbered, and the rest of the species and the slab's nearest atoms follow.", "cell_ang": [[10.788, 0.0, 0.0], [-5.394, 9.343, 0.0], [0.0, 0.0, 19.0]], "atoms": ["F1 0.00 0.00 0.00", "C2 -1.84 2.49 -0.35", "F3 -1.86 2.50 0.96", "Ru4 -0.49 1.55 -1.51", "Ru5 -3.14 1.56 -1.59", "Ru6 -1.81 3.95 -1.68", "Ru7 0.86 -0.72 -1.76", "O -4.63 2.41 -0.49", "O 1.05 2.46 -0.51", "Ru -0.49 0.06 -3.78", "Ru 2.26 0.04 -3.76", "Ru 0.89 -2.32 -3.76", "Ru -1.85 -0.69 -1.69", "Ru -1.81 2.35 -3.74", "Ru -3.18 4.72 -3.77", "Ru -0.45 4.72 -3.78", "Ru -3.14 0.06 -3.77", "Ru -4.52 -0.73 -1.76", "Ru -3.23 6.22 -1.67", "Ru -0.40 6.22 -1.67", "Ru -0.38 -3.12 -1.68", "Ru 0.90 4.04 -1.68", "Ru -4.53 4.02 -1.67", "Ru 2.34 1.56 -1.69", "Ru 3.58 -0.65 -1.67", "Ru -4.51 2.37 -3.81", "Ru 0.88 2.37 -3.79", "Ru -5.94 1.56 -1.67", "O -1.82 -2.33 -0.56", "O -1.81 7.05 -0.54"]}, "run_times": ["the ground state of a slab in VASP, in PBEsol and then RPBE and then r²SCAN (71 atoms): 1,225 s on 16 vCPUs (AMD EPYC).", "a core hole of a slab in VASP, in PBEsol and then RPBE and then r²SCAN, 7 runs (71 atoms): 965 to 2,744 s each on 16 vCPUs (AMD EPYC)."]}